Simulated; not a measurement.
{"formula": "BaAu2In", "space_group": "Pnma", "property": "relaxed structure and formation energy", "method": {"name": "r²SCAN", "program": "dft", "known_error": "On alloys and other crystals with few anions or none in our tests, it missed measured formation enthalpies by 0.05 eV per atom and volumes by 1.5% on average. Its competing phases and elements may have used any of our builds. Put on one zero, their energies agreed within 0.13 meV per atom in nine of ten, but about one magnetic run in fifty ended in another state."}, "notes": ["A learned potential took the relaxation's first steps, and DFT finished it. No distortion of lower symmetry was looked for, except any that an order of spins or orbitals brings, so the crystal may be unstable against one.", "The values with spin–orbit coupling rest on a further run, with no atom moved. All the others leave it out.", "The hull is built from a list of measured and predicted phases of these elements, in the same method. Most of those were relaxed by a learned potential and then loosely by DFT, which in a few left the potential's cell as it was.", "In our tests the cohesive energies of 22 transition metals missed by 0.4 eV per atom on average, and a compound carries its elements' errors in proportion.", "The states at the Fermi level are averaged over about 0.1 eV.", "The formation energy is relative to bcc Ba, fcc Au and tetragonal In.", "Our list of phases has no other structure of this formula, so none was compared."], "values": {"formation_energy_eV_per_atom": -0.675, "energy_above_hull_meV_per_atom": 42, "cohesive_energy_eV_per_atom": 3.5, "band_gap_eV": 0.0, "states_at_fermi_level_per_eV_per_atom": 0.3, "unenhanced_sommerfeld_coefficient_mJ_per_K2_per_mol_of_atoms": 0.7, "density_g_per_cm3": 9.98, "volume_Å3_per_atom": 26.87, "magnetic_order": "none", "formation_energy_with_spin_orbit_eV_per_atom": -0.673, "band_gap_with_spin_orbit_eV": 0.0, "states_at_fermi_level_with_spin_orbit_per_eV_per_atom": 0.29, "dimensions_of_bonding": 3, "is_polar": false, "nearest_neighbours_Å": {"Au–In": 2.78, "Ba–Au": 3.32}, "neighbours": {"Ba": "8 Au (2 at 3.32, 2 at 3.45 and 4 at 3.49 Å) and 3 In (1 at 3.73, 1 at 3.76 and 1 at 3.86 Å)", "Au": "3 In (1 at 2.78, 1 at 2.84 and 1 at 3.05 Å), 2 Au at 2.82 and 3.21 Å and 4 Ba (1 at 3.32, 1 at 3.45 and 2 at 3.49 Å)", "In": "6 Au (2 at 2.78, 2 at 2.84 and 2 at 3.05 Å) and 3 Ba (1 at 3.73, 1 at 3.76 and 1 at 3.86 Å)"}, "lowest_mixture_of_other_formulas": [{"formula": "BaAu2In2", "space_group": "Pnma", "share_of_atoms": 0.625, "formation_energy_eV_per_atom": -0.658, "structure_is_from": "the Materials Project"}, {"formula": "BaAu2", "space_group": "P6/mmm", "share_of_atoms": 0.375, "formation_energy_eV_per_atom": -0.816, "structure_is_from": "the Materials Project"}], "energy_above_that_mixture_meV_per_atom": 42}, "structure": {"cell": {"a": 8.209, "b": 7.256, "c": 7.217}, "sites": [["Ba", "4c", 0.0099, 0.25, 0.1678], ["Au", "8d", 0.1802, 0.0558, 0.566], ["In", "4c", 0.3614, 0.25, 0.8394]], "relaxed_in": "r²SCAN", "before_relaxation": {"source": "a calculated one from the Alexandria database", "space_group": "Pnma", "cell": {"a": 8.33, "b": 7.397, "c": 7.185}, "sites": [["Ba", "4c", 0.0132, 0.25, 0.1666], ["Au", "8d", 0.1829, 0.0558, 0.5683], ["In", "4c", 0.3671, 0.25, 0.8415]]}}, "notes_on_the_results": {"notes": ["The relaxed crystal is itself among the listed phases, one from Alexandria.", "No lower state came from starting with parallel spins.", "It has no gap, as the valence and conduction bands overlap, by at least 0.64 eV.", "With spin–orbit coupling it has no gap, as the valence and conduction bands overlap by at least 0.55 eV. Without it there is none, as they overlap by at least 0.64 eV. The two overlaps come from different k-points, so a change in them needn't all be the coupling's."]}, "run_times": {"relaxation_and_ground_state": ["The learned potential PET-MAD, first guess at the structure, which DFT may not use (16 atoms): 11 s on 4 vCPUs (Intel Xeon).", "r²SCAN single point, 2 runs (16 atoms): 27 s (36 k-points, spin-polarised) and 35 s (96 k-points, light settings) on 4 vCPUs.", "r²SCAN single point, 3 runs (16 atoms): from 7 s to 9 s (both of those: 96 k-points, spin-polarised, light settings) on 16 vCPUs (AMD EPYC), summing to 24 s.", "r²SCAN relaxation (16 atoms, 96 k-points, 5 steps): 22 s on 16 vCPUs (Intel Xeon).", "r²SCAN single point with band energies, 3 runs (16 atoms, 120 k-points): from 9 s (bands at 17 k-points) to 21 s (bands at 126 k-points) on 16 vCPUs (AMD EPYC), summing to 40 s.", "r²SCAN single point with density of states (16 atoms, 54 k-points, 432-point k-mesh for the density of states): 15 s on 16 vCPUs (AMD EPYC).", "r²SCAN+SOC single point with density of states (16 atoms, 54 k-points, 432-point k-mesh for the density of states): 38 s on 16 vCPUs (AMD EPYC).", "r²SCAN+SOC single point with band energies (16 atoms, 54 k-points, bands at 14 k-points): 20 s on 16 vCPUs (AMD EPYC).", "Together these used 47 vCPU-minutes."]}}